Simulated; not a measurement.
{"formula": "Sc3In2Ga", "space_group": "P4/mmm", "property": "altermagnetism and spin splitting", "method": {"name": "r²SCAN", "program": "dft", "known_error": "Its classing of a given order agreed with a second analysis for all 137 antiferromagnets in our tests, so it is as sure as the calculated order and structure."}, "notes": ["The remaining notes are on the crystal's structure and ground state.", "r²SCAN can give a metal moments that are too large, or that the real one lacks, and can choose the wrong order."], "caution": "The crystal's structure or ground state is in some doubt; see the notes after the results.", "structure": {"cell": {"a": 3.157, "c": 12.664}, "sites": [["Sc", "1a", 0, 0, 0], ["Sc", "2g", 0, 0, 0.3504], ["In", "2h", 0.5, 0.5, 0.1738], ["Ga", "1d", 0.5, 0.5, 0.5]], "relaxed_in": "r²SCAN", "starting_structure": "a calculated one from the Alexandria database"}, "values": {"is_altermagnet": false, "largest_spin_moment_within_a_sphere_μB": 0.43}, "ground_state": {"method": "r²SCAN", "program": "dft", "energy_above_hull_meV_per_atom": 19, "magnetic_order": "antiferromagnetic", "kind_of_order_is_decided_in_this_method": false}, "notes_on_the_results": {"notes": ["In the calculated order, spins are parallel out to 3.16 Å, and opposed in all of the Sc2–Sc2 pairs at 3.79 Å and in all of the Sc1–Sc2 pairs at 4.44 Å. An element's sites are numbered as they come in the structure. The real crystal's pattern can be another.", "It isn't an altermagnet, since a translation takes one spin's atoms to the other's, which makes the two spins' bands the same at every k-point. None of the orders that were searched is one.", "The remaining notes are on the crystal's structure and ground state.", "The magnetic order is undecided, since the lowest states are too close to rank with confidence."]}}